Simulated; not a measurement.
{"formula": "BaCu2Ga", "space_group": "R-3m", "property": "phonon spectrum", "method": {"name": "harmonic phonons by finite displacements in r²SCAN", "program": "The DFT code for the forces and phonopy 4.13 for the interpolation, with our own scripts for the force constants and sums", "known_error": "In our tests on crystals that r²SCAN makes metals without moments, the entropy at 298 K was typically 2% from the measured one and at worst 13% too low (13 crystals), the highest optical frequency at Γ, without any longitudinal shift, typically 4% and at worst 14% (14), and the zone's boundary wasn't tested."}, "notes": ["The force constants are from frozen waves at 8 distinct wavevectors, on a superlattice that is at least 15 Å across.", "The electrons are smeared by 0.15 eV, which weakens any anomaly that comes from the Fermi surface.", "The sums over the modes are given whether or not the crystal survives to each temperature, and leave out anharmonicity, thermal expansion and the electrons' part.", "The k-points can move a metal's low modes far: in our tests a denser mesh raised one by half in one metal, and made a large imaginary one real in another.", "An instability that the Fermi surface causes between the calculated wavevectors could be missed, as could a weak one to a uniform strain.", "The Debye temperature is that of a Debye spectrum with the same mean frequency, and can lie far from the usual one, which rests on the sound waves.", "The dispersion's lines are in the reciprocal axes of the conventional cell, and run from Γ up to the wave that doubles the primitive cell. A point with * is interpolated, which is least sure for the lowest branches, and can make a real mode imaginary.", "Wavevectors q are in the reciprocal axes of the conventional cell."], "values": {"has_imaginary_modes": false, "highest_frequency_cm-1": 240, "optical_frequencies_at_gamma_cm-1": [51, 51, 77, 124, 127, 185, 185, 216, 216], "frequencies_at_zone_boundary_cm-1": {"q = (0, 0, 3/2)": [32, 32, 33, 33, 80, 82, 101, 132, 185, 185, 218, 218], "q = (0, 1/2, 1)": [39, 58, 66, 91, 104, 112, 114, 116, 147, 181, 203, 239], "q = (1/2, 0, 1/2)": [54, 61, 61, 88, 101, 112, 117, 120, 146, 182, 202, 240]}, "dispersion_cm-1": {"(ζ, 0, 0)": {"ζ = 0": [0, 0, 0, 51, 51, 77, 124, 127, 185, 185, 216, 216], "ζ = 3/8*": [45, 47, 68, 82, 94, 105, 120, 137, 148, 160, 214, 237], "ζ = 3/4": [45, 59, 68, 72, 76, 101, 111, 135, 158, 160, 222, 230], "ζ = 9/8*": [31, 44, 48, 62, 69, 79, 107, 133, 176, 176, 220, 223], "ζ = 3/2": [39, 58, 66, 91, 104, 112, 114, 116, 147, 181, 203, 239]}, "(ζ, ζ, 0)": {"ζ = 0": [0, 0, 0, 51, 51, 77, 124, 127, 185, 185, 216, 216], "ζ = 1/6*": [33, 48, 68, 72, 84, 106, 122, 136, 149, 154, 223, 231], "ζ = 1/4": [50, 64, 65, 78, 104, 108, 119, 126, 138, 176, 221, 232], "ζ = 1/3*": [59, 62, 74, 78, 102, 116, 117, 118, 130, 196, 223, 224], "ζ = 1/2": [39, 58, 66, 91, 104, 112, 114, 116, 147, 181, 203, 239]}, "(0, 0, ζ)": {"ζ = 0": [0, 0, 0, 51, 51, 77, 124, 127, 185, 185, 216, 216], "ζ = 3/8*": [8, 8, 27, 50, 50, 77, 119, 131, 185, 185, 216, 216], "ζ = 3/4*": [16, 16, 46, 46, 52, 79, 112, 133, 185, 185, 217, 217], "ζ = 9/8*": [24, 24, 40, 40, 71, 81, 105, 133, 185, 185, 217, 217], "ζ = 3/2": [32, 32, 33, 33, 80, 82, 101, 132, 185, 185, 218, 218]}}, "density_of_states": {"bin_width_cm-1": 20, "percent_of_modes": [0, 3, 12, 17, 7, 19, 9, 8, 5, 3, 5, 12]}, "mean_frequency_cm-1": 121, "mean_frequency_by_element_cm-1": {"Ba": 68, "Cu": 139, "Ga": 138}, "debye_temperature_of_the_mean_frequency_K": 232, "widest_gap_cm-1": 6, "branch_groups": [{"branches": 10, "range_cm-1": [0, 196], "kinetic_energy_percent": {"Cu": 50, "Ba": 30, "Ga": 20}}, {"branches": 2, "range_cm-1": [202, 240], "kinetic_energy_percent": {"Ga": 52, "Cu": 48}}], "zero_point_energy_meV_per_atom": 22.5, "vibrational_free_energy_meV_per_atom": {"50 K": 21, "100 K": 15, "200 K": -12, "298 K": -50, "600 K": -212, "1000 K": -486}, "vibrational_entropy_J_per_K_mol_atoms": {"50 K": 7.0, "100 K": 17.8, "200 K": 32.6, "298 K": 42.1, "600 K": 59.2, "1000 K": 71.9}, "isochoric_heat_capacity_J_per_K_mol_atoms": {"50 K": 11.5, "100 K": 19.1, "200 K": 23.1, "298 K": 24.1, "600 K": 24.7, "1000 K": 24.9}, "isochoric_specific_heat_at_298_K_J_per_g_K": 0.288, "mean_on_site_force_constant_N_per_m": {"Ba": 43, "Cu": 81, "Ga": 98}, "rms_displacement_along_one_axis_at_298_K_Å": {"Ba": 0.131, "Cu": 0.107, "Ga": 0.122}, "rms_displacement_along_one_axis_at_0_K_Å": {"Ba": 0.045, "Cu": 0.048, "Ga": 0.049}, "rms_displacement_by_axis_at_298_K_Å": {"Ba": {"c": 0.12, "perpendicular to c": 0.136}, "Cu": {"c": 0.129, "perpendicular to c": 0.094}, "Ga": {"c": 0.173, "perpendicular to c": 0.087}}}, "structure": {"cell": {"a": 4.276, "c": 17.022}, "sites": [["Ba", "3a", 0, 0, 0], ["Cu", "6c", 0, 0, 0.1852], ["Ga", "3b", 0, 0, 0.5]], "relaxed_in": "r²SCAN", "starting_structure": "a calculated one from the Materials Project"}, "ground_state": {"method": "r²SCAN", "program": "dft", "energy_above_hull_meV_per_atom": 5, "magnetic_order": "none"}, "notes_on_the_results": {"notes": ["The zone's boundary is listed only where a wave doubles the cell. The softest mode there has 100% of its kinetic energy on Ba, and moves the atoms mostly perpendicular to c. Ba moves furthest."]}, "run_times": {"this_property": ["r²SCAN single point (4 atoms, 2,048 k-points): 22 s on 4 vCPUs (AMD EPYC).", "r²SCAN single point, 33 runs: from 24 s (4 atoms, 2,048 k-points) to 2.6 min (16 atoms, 512 k-points) on 16 vCPUs (AMD EPYC), summing to 37 min.", "phonopy, phonon spectrum and thermal properties from given force constants (4 atoms): 1 s on 4 vCPUs (AMD EPYC).", "phonopy, phonon density of states from given force constants (4 atoms): 1 s on 4 vCPUs (AMD EPYC).", "phonopy, phonon dispersion from given force constants (4 atoms): 2 s on 4 vCPUs (AMD EPYC).", "Together these used 9.9 vCPU-hours."]}}